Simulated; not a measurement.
{"formula": "Fr2MnCl4", "space_group": "I4/mmm", "property": "effective masses", "method": {"name": "r²SCAN+U+rVV10 without spin–orbit coupling or phonons, as the bare bands' conductivity masses, averaged over each edge's carriers at 300 K", "program": "The DFT code and BoltzTraP2 26.3.1"}, "notes": ["A carrier's mass is the harmonic mean over directions.", "The distance to the next band is the least at one k-point, among the states within 0.1 eV of the edge.", "The masses are averaged over magnetic domains.", "The moments are held in their order, which a real crystal may have lost at 300 K. Another order, even of nearly the same energy, can halve or double a heavy mass.", "These masses can depend strongly on the U, and with the same U two codes differed by a quarter in one of our tests. Real carriers in such a crystal may hop as small polarons, which are left out.", "The remaining notes are on the crystal's structure and ground state.", "Nearly all the compounds of Fr from which the hull is built are copies of like elements' compounds, so a missing competing phase is likelier than usual.", "In our tests on five chlorides and bromides, the gap in r²SCAN with a U was up to 1.5 eV too narrow.", "r²SCAN+U+rVV10 can choose the wrong magnetic order, or give one to a crystal that really has none."], "caution": "Some of these results are doubtful; see the notes after them.", "values": {"electron_mass_mₑ": 0.39, "electron_masses_by_direction_mₑ": {"in the ab plane": 0.36, "along c": 0.44}, "electron_density_of_states_mass_mₑ": 0.38, "effective_density_of_conduction_states_at_300_K_per_cm3": 5.8e+18, "distance_to_the_next_conduction_band_of_its_spin_eV": 0.22, "hole_mass_mₑ": 10, "hole_masses_by_direction_mₑ": {"in the ab plane": 9.1, "along c": 13}, "hole_density_of_states_mass_mₑ": 8.3, "effective_density_of_valence_states_at_300_K_per_cm3": 6e+20, "distance_to_the_next_valence_band_of_its_spin_eV": 0.26}, "structure": {"cell": {"a": 5.149, "c": 17.108}, "sites": [["Fr", "4e", 0, 0, 0.3547], ["Mn", "2a", 0, 0, 0], ["Cl", "4c", 0, 0.5, 0], ["Cl", "4e", 0, 0, 0.1474]], "relaxed_in": "r²SCAN+U+rVV10 (U = 1.7 eV on Mn)", "starting_structure": "a guess, made by putting other elements into another crystal's structure, with its cell estimated from like compounds, by learned potentials and a fit to DFT's volumes"}, "ground_state": {"method": "r²SCAN+U+rVV10", "program": "dft", "energy_above_hull_meV_per_atom": 2, "magnetic_order": "antiferromagnetic"}, "notes_on_the_results": {"notes": ["The magnetic cell is twice as large as the crystal's primitive cell. That folds the bands, so the next band can be the same one, brought from another wavevector."], "on_the_method": {"known_error": "We have no test on magnets or on bands as narrow as its holes', whose masses depend strongly on the functional and the U, and whose real carriers often hop as small polarons."}}, "run_times": {"this_property": ["r²SCAN+U+rVV10 single point with band energies, 6 runs (14 atoms, 90 k-points, spin-polarised): from 35 s (bands at 27 k-points) to 8.4 min (bands at 320 k-points) on 16 vCPUs (Intel Xeon), summing to 19 min.", "BoltzTraP2, band interpolation and Boltzmann transport (14 atoms, 12 bands, 276 irreducible k-points): 13 s on 4 vCPUs (AMD EPYC).", "Together these used 5.0 vCPU-hours."]}}